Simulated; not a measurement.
{"property": "migration barrier of a dopant or an impurity", "host": "Al2O3", "host_structure": "corundum", "guest": "Co", "defect": "interstitial Co", "charge": 1, "unpaired_electrons": 2, "choice_of_charge": "A rough first look in r²SCAN tried the charges +3, +2, +1 and 0. This one was taken as the lowest of those over part of the gap. It needn't be the stable one at a given Fermi level.", "definition": "The highest point of the lowest path that was found on which the guest can travel without end in at least one direction, counted from the defect's lowest form (a form is a relaxed local minimum), at a fixed charge and spin. As for diffusion in equilibrium, the path needn't pass through that form, though a guest that starts there has to get out of it first. The guest may take a host atom's site while that atom stays beside it (within 3.3 Å for the lowest form, unless the path has a lower one, and about 4.7 Å on the way, or 0.3 Å more in the larger cell). It leaves out the energy to form the defect, and any trapping at others.", "method": "Plane-wave PAW DFT in our DFT code, on the host's r²SCAN lattice, with the supercell fixed and all atoms free. Forms were relaxed from many starts and joined by climbing-image elastic bands, in r²SCAN at 420 eV, in 80 sites with one mean-value k-point. The search then went on from its low forms and hops in 270 sites with the Γ point. In all it took 87 relaxations and 63 bands in r²SCAN. r²SCAN's barrier is from single points on the deciding structures, at 520 eV with one mean-value k-point. HSE06's adds to each of those the change from r²SCAN to HSE06 in the 80-site cell, where both relaxed the forms and the bands. HSE06 had no search of its own. The number of unpaired electrons was held, and a path on which it changes could be lower. A charged cell has a uniform background, and no correction, which would nearly cancel in a barrier. There is no zero-point, thermal, spin–orbit or added dispersion term.", "known_errors": "Against measured barriers of interstitials, r²SCAN missed 13 in covalent semiconductors, mostly silicon, by 0.11 eV on average (at worst 0.75 too low); 5 of H, Li and He in TiO₂, SnO₂ and In₂O₃ by 0.42 eV on average (at worst 1.15 too low); and 10 loosely measured ones, most in nitrides, by 0.43 eV on average (at worst 1.15 too low). HSE06 did about as well. None was of a halogen or in HfO₂, ZrO₂ or Al₂O₃, and a measured barrier can include trapping or be along a harder direction. The search can miss a lower form or path. A second one, with other random starts and twice the effort, moved 3 of 97 barriers by over 0.1 eV. VASP, on the same structures, came within 0.02 eV of 18 r²SCAN barriers of closed-shell defects in hosts with a gap, on average, and 0.11 at worst.", "migration_barrier_eV": {"r2SCAN": 3.02, "HSE06": 2.82}, "r2SCAN_barrier_is_for_travel": "within the (0 0 1) plane", "directions": {"about": "These are r²SCAN's as relaxed, and those by extent count from form A. Directions and planes are in the conventional cell, and stand for their equivalents, which together may span more dimensions than one path does. All but the lowest had a lighter search, and so are upper bounds.", "r2SCAN_barriers_by_extent_of_travel_eV": {"within the (0 0 1) plane": 3.02, "in all three dimensions": 3.36}}, "path": {"about": "Structures and energies here are r²SCAN's as relaxed, before the final single points, and energies count from form A. A letter stands for all of a form's copies by symmetry, and a hop may be taken either way. Up to five of the lowest forms are listed, with those on the path. Other atoms than those named may lie well off their sites.", "forms": {"A": {"r2SCAN_energy_eV": 0.0, "is": "Co between the sites. Nearest to the guest are 6 O at 2.05 Å and 2 Al at 2.18 Å."}, "B": {"r2SCAN_energy_eV": 1.24, "is": "Co 0.3 Å from a site of Al, with a displaced Al atom 2.1 Å from it. Nearest to the guest are 6 O at 1.98 to 2.14 Å, 1 Al at 2.13 Å and 1 Al at 2.37 Å."}, "C": {"r2SCAN_energy_eV": 1.95, "is": "Co between the sites. Nearest to the guest are 6 O at 2.03 to 2.09 Å and 2 Al at 2.19 to 2.20 Å."}, "D": {"r2SCAN_energy_eV": 2.45, "is": "Co on a site of Al, with a displaced Al atom 2.7 Å from it. Nearest to the guest are 6 O at 2.02 to 2.21 Å."}, "E": {"r2SCAN_energy_eV": 2.48, "is": "Co 0.4 Å from a site of Al, with a displaced Al atom 2.2 Å from it. Nearest to the guest are 6 O at 1.95 to 2.15 Å and 2 Al at 2.20 to 2.36 Å."}}, "hops": [{"hop": 1, "between": ["A", "C"], "largest_moves": "Al by 1.4 Å", "r2SCAN_energies_along_it_eV": [0.0, 0.57, 1.66, 2.07, 1.95]}, {"hop": 2, "between": ["C", "B"], "largest_moves": "Co by 2.7 Å", "r2SCAN_energies_along_it_eV": [1.95, 3.02, 2.75, 2.69, 2.43, 1.55, 1.24], "is_the_highest": true, "its_moments_or_occupations_change_on_the_way": true}], "a_sequence_of_hops_that_repeats": [1, 2, 2, 1], "at_the_highest_saddle": "Nearest to the guest are 3 O at 1.86 to 2.04 Å, 1 Al at 2.22 Å and 1 O at 2.24 Å.", "in_HSE06": "Its value is from another path than this one, which comes close in r²SCAN."}, "r2SCAN_as_relaxed_by_sites_in_the_supercell_eV": {"80": 2.92, "270": 3.02, "80, for the larger cell's form and saddle": 2.92}, "structures": {"about": "The cells are the host's r²SCAN ones. The atoms are those within 4.5 Å of the guest, in Å from it, as r²SCAN relaxed them. The saddle needn't lie beside the lowest form.", "space_group": "R-3c (167)", "conventional_cell_ang": [[4.759, 0.0, 0.0], [-2.379, 4.121, 0.0], [0.0, 0.0, 12.995]], "supercell_ang": [[-7.138, -12.364, 0.0], [-7.138, 12.364, 0.0], [0.0, -8.242, -12.995]], "lowest_form": ["Co 0.00 0.00 0.00", "O -0.92 1.44 1.13", "O -1.70 -0.08 -1.13", "O -0.78 -1.52 1.13", "O 0.93 -1.43 -1.13", "O 1.71 0.08 1.13", "O 0.78 1.52 -1.13", "Al 0.00 0.00 2.18", "Al 0.00 0.00 -2.18", "Al -2.43 -1.40 0.24", "Al -0.01 -2.80 -0.25", "Al 2.42 -1.41 0.24", "Al -2.42 1.41 -0.25", "Al 2.43 1.40 -0.24", "Al 0.01 2.80 0.24", "O -3.10 0.12 1.08", "O -1.65 -2.63 -1.08", "O 1.45 -2.74 1.08", "O -1.45 2.74 -1.08", "O 1.65 2.63 1.08", "O 3.10 -0.12 -1.08", "O 0.72 -1.28 3.30", "O -1.47 0.02 3.30", "O 0.75 1.26 3.30", "O -0.75 -1.26 -3.30", "O 1.47 -0.02 -3.30", "O -0.72 1.28 -3.30", "Al 0.00 -2.77 2.42", "Al -2.40 1.39 2.42", "Al 2.40 1.38 2.42", "Al -2.40 -1.39 -2.42", "Al 2.40 -1.39 -2.42", "Al 0.00 2.77 -2.42", "O -3.85 -1.38 -1.08", "O -3.12 2.64 1.08", "O -0.73 -4.02 1.08", "O 0.73 4.02 -1.08", "O 3.12 -2.64 -1.08", "O 3.85 1.38 1.08", "O -3.31 -2.76 1.08", "O -4.05 1.49 -1.09", "O -0.73 4.25 1.08", "O 0.73 -4.25 -1.09", "O 4.05 -1.49 1.08", "O 3.31 2.76 -1.09"], "highest_saddle": ["Co 0.00 0.00 0.00", "O -0.99 -0.43 -1.51", "O 0.00 1.32 1.31", "O -0.06 -1.81 0.93", "Al 0.81 -0.23 2.05", "O 1.43 1.19 -1.24", "Al 0.79 -0.34 -2.22", "Al -1.78 -1.69 0.15", "O 2.38 -0.17 0.98", "O -2.36 -0.24 1.03", "Al 0.70 2.54 0.18", "O 1.63 -1.68 -1.25", "Al -1.71 1.15 -1.92", "O -0.73 2.50 -1.26", "Al -1.67 1.13 2.16", "Al 0.69 -3.05 -0.38", "O -0.70 -0.26 3.17", "Al 3.10 1.11 -0.36", "O -0.95 -2.92 -1.24", "O -0.12 1.03 -3.33", "O 2.40 2.37 0.94", "Al 3.10 -1.65 0.11", "Al -1.66 -1.74 -2.60", "O -2.41 2.43 1.06", "Al 0.75 2.53 -2.53", "O 1.56 0.97 3.26", "O -3.15 -1.68 -1.23", "O -3.36 1.17 -1.27", "O 0.01 -1.56 -3.48", "O 1.46 -1.56 3.15", "O 2.16 -3.02 0.94", "Al 0.71 -3.03 2.27", "O 3.81 -0.39 -1.22", "Al 3.14 1.12 2.29", "O 2.17 -0.29 -3.43", "O -0.02 4.01 0.95", "O -2.62 -3.08 0.95", "O 1.45 3.74 -1.21", "O -2.54 -0.22 -3.37", "O -0.95 2.61 3.18", "Al 3.12 -1.68 -2.55", "Al -4.01 -0.28 1.80", "O -0.02 -4.30 0.95"]}, "warnings_in_any_run_including_those_set_aside": {"cutoff_below_recommended": "The cutoff of 420 eV is below the recommended 500 eV.", "changed_orbitals": "An atom's p, d or f electrons moved to other orbitals or atoms between two SCF runs.", "lost_moment": "An atom or the cell lost its initial magnetic moment.", "changed_spin": "The magnetic moment of an atom or the cell changed by 0.6 Bohr magnetons between two SCF runs.", "neb_electronic_states": "The barrier may be based on energies from two different electronic states.", "neb_end_point": "The last end point is at least 1.190 eV higher than another geometry on the same side of the energy maximum, so the barrier from this end point is underestimated."}, "run_times": ["a first look at one charge, with several r²SCAN relaxations side by side, in our DFT code (81 atoms): 285 s on 16 vCPUs (AMD EPYC).", "a stretch of the search, which is many r²SCAN relaxations and elastic bands, in our DFT code, 3 runs (81 to 271 atoms): 1,519 to 5,394 s each on 16 vCPUs (AMD EPYC).", "r²SCAN single point, in our DFT code, 4 runs (81 atoms): 9 to 19 s each on 16 vCPUs (AMD EPYC).", "r²SCAN single point, at the higher cutoff and on the finer mesh, in our DFT code, 3 runs (271 atoms): 87 to 119 s each on 16 vCPUs (AMD EPYC).", "relaxations in r²SCAN and then in HSE06, in our DFT code (81 atoms): 108 s on 16 vCPUs (AMD EPYC).", "elastic bands in r²SCAN and then in HSE06, with their ends' relaxations, in our DFT code, 2 runs (81 atoms): 536 to 991 s each on 16 vCPUs (AMD EPYC).", "HSE06 single point, in our DFT code (81 atoms): 78 s on 16 vCPUs (AMD EPYC)."]}